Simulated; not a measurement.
{"formula": "Ca2HfO4", "space_group": "Pbam", "property": "point defect", "of": {"defect": "O vacancy", "site": ["O", "4g", 0.2278, 0.0444, 0]}, "method": {"name": "HSE06 supercell at one k-point, with the atoms held where r²SCAN left them after a search in PBEsol, and corrected for its size", "program": "VASP 6.6.1, with our DFT code for the band gap and the permittivities, and pydefect 0.10.1 for the correction", "known_error": "Seven anion vacancies' levels were 0.5 eV from measured ones on average."}, "notes": ["VASP then ran HSE06 on three of the defect's structures and on the perfect cell, with the atoms held. Those are the states that were stable in r²SCAN or might become so, and the hybrid hasn't tested any other charge. The valence-band top is the perfect cell's highest level, moved by r²SCAN's step from its k-point to the true top, and the gap of 5.5 eV is HSE06's by our DFT code. These values leave out spin–orbit coupling, which hardly changes the ground state's gap.", "The remaining notes are on the crystal's structure and ground state.", "The gap in r²SCAN is typically 20 to 30% too narrow, by our tests."], "caution": "Some of these results are doubtful; see the notes after them.", "structure": {"cell": {"a": 5.709, "b": 9.847, "c": 3.263}, "sites": [["Ca", "4g", 0.0668, 0.3195, 0], ["Hf", "2b", 0, 0, 0.5], ["O", "4g", 0.2278, 0.0444, 0], ["O", "4h", 0.1378, 0.8065, 0.5]], "relaxed_in": "r²SCAN", "starting_structure": "a calculated one from the Materials Project"}, "values": {"host_band_gap_eV": 5.47, "stable_charges": [2, 1, 0], "further_charges_may_be_stable": true, "transition_levels": [{"charges": "+2/+1", "above_valence_band_eV": 3.18, "below_conduction_band_eV": 2.29}, {"charges": "+1/0", "above_valence_band_eV": 4.05, "below_conduction_band_eV": 1.42}]}, "ground_state": {"method": "r²SCAN", "program": "our DFT code", "energy_above_hull_meV_per_atom": 3, "magnetic_order": "none"}, "notes_on_the_results": {"notes": ["Charges from +2 to 0 were calculated, in a supercell of 84 atoms whose images lie 11.3 Å apart. There, at one mean-value k-point, away from Γ, VASP relaxed seven defect structures with PBEsol, and then, with r²SCAN, the best at each charge that the defect held. A relaxation stops, often at its first step in the second functional, once it is predicted to gain under 4 meV more in the first or 8 meV in the second, and that gain is counted. One that runs out of steps may have up to 50 meV left. The size correction (after Kumagai and Oba) uses a static permittivity of 12 to 23 by axis. Of two sites it is on the one that is lowest at a charge of +2, by 0.18 eV in PBEsol. Its other charges were started only there, and on another site its levels may differ.", "As the Fermi level rises through the gap, the defect's charge goes from +2 to +1, then 0. (+2/+1) lies 3.18 eV above the valence-band top and 2.29 eV below the conduction-band bottom. (+1/0) lies 4.05 eV above the valence-band top and 1.42 eV below the conduction-band bottom. No negative state was found to be stable in the gap.", "Counting from the valence-band top, the study from r²SCAN's energies, in the same gap, has (+2/+1) at 3.11 eV; (+1/0) at 4.04 eV.", "At a charge of +2, its 2 nearest Hf (at first 2.13 Å away) move about 0.3 Å outwards, and its 2 nearest Ca (at first 2.35 to 2.51 Å away) move about 0.25 Å outwards. At a charge of +1, with one unpaired electron and 47% of the atoms' spin on two Hf, its 2 nearest Hf (at first 2.13 Å away) move about 0.15 Å outwards, and its 2 nearest Ca (at first 2.35 to 2.51 Å away) move about 0.1 Å outwards. At a charge of 0, its 2 nearest Hf (at first 2.13 Å away) move about 0.05 Å outwards, and its 2 nearest Ca (at first 2.35 to 2.51 Å away) move by under 0.05 Å on average.", "No run was made at a negative charge, since the search stops where PBEsol shows no level of the defect's own for more electrons, so such a state isn't ruled out.", "HSE06 often makes so wide a gap too narrow, by a few tenths of an eV or, in the widest, by over 2 eV, so levels may lie further from one edge or both than is given, and one just inside the true gap may be missed.", "The remaining notes are on the crystal's structure and ground state.", "Learned potentials relaxed some other structures of this formula and put them higher, and DFT didn't calculate them, so one may still be lower."]}, "run_times": {"this_property": ["Our DFT code, r²SCAN single point (14 atoms, 60 k-points): 6 s on 4 vCPUs (AMD EPYC).", "Our DFT code, HSE06 single point with band energies (14 atoms, 30 k-points, bands at 2 k-points): 39 s on 16 vCPUs (AMD EPYC).", "Our DFT code, r²SCAN single point with band energies (14 atoms, 135 k-points, bands at 4 k-points): 11 s on 4 vCPUs (AMD EPYC).", "Our DFT code, r²SCAN DFPT Γ-point phonons, permittivity and Born charges with their ground state (14 atoms, 60 k-points, further k-points of its own for the field's response): 1.9 min on 4 vCPUs (Intel Xeon 6975P-C).", "pydefect, finite-size charge corrections, 9 runs: 2 to 3 s each on 4 vCPUs, summing to 22 s.", "Its runs, timed or not, include those on the perfect crystal, and the semilocal search for the defect's structures."]}}